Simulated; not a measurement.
{"formula": "PdCrTe4", "space_group": "P2/m", "property": "one free layer's structure and bands, and the energy to peel it off the crystal", "method": {"name": "r²SCAN+rVV10", "program": "dft", "known_error": "Layers with moments or a Hubbard U are all but untested against measurement, and in our tests of r²SCAN+rVV10 on others its exfoliation energies lay within the wide scatter of measurements for three crystals and 35% under the one measurement for a fourth, and of gapless layers only graphene has been compared, whose work function it put 0.3 eV too low."}, "notes": ["Energies are for each Å² that the layer has in the crystal.", "The layer's values leave out spin–orbit coupling.", "The free layer keeps the order of spins that it has within the crystal, and no other was tried.", "r²SCAN can give a metal moments that the real one lacks, so the layer's may be false, and so may the bands that it has with them.", "The shortest contact between the crystal's layers is Te–Te.", "The layer was relaxed with about 14 Å of vacuum between its images, keeping its symmetry, and wasn't tested for distortions or unstable vibrations. Its cell is converged to about 0.3% by its stress, with any steps made between relaxations in fixed cells.", "The space group and the ground state are the bulk crystal's, as are the sizes of the errors in the later notes, though their warnings about the method hold for the layer too.", "The remaining notes are on the crystal's structure and ground state.", "r²SCAN+rVV10 can give a metal moments that are too large, or that the real one lacks, and can choose the wrong order."], "caution": "Some of these results are doubtful; see the notes after them.", "values": {"exfoliation_energy_meV_per_Å2": 29.9, "exfoliation_energy_meV_per_atom": 137, "exfoliation_energy_without_relaxing_the_layer_meV_per_Å2": 39.3, "layer_band_gap_eV": 0.0, "layer_states_at_fermi_level_per_eV_per_atom": 0.25, "layer_work_function_eV": 5.22, "layer_magnetic_order": "antiferromagnetic", "layer_thickness_between_outermost_nuclei_Å": 3.24, "layer_strain_when_freed_percent": {"least": -5.7, "greatest": -5.6}, "layer_spacing_in_the_crystal_Å": 5.56, "shortest_contact_between_layers_Å": 3.43}, "structure": {"free_layer": {"layer_group_in_its_standard_setting": "p2/m11", "cell": {"a": 3.786, "b": 12.939, "gamma": 90.0}, "columns": ["element", "x", "y", "height_Å", "moment_within_its_sphere_μB"], "atoms": [["Pd", 0.0, 0.0, 0.0, 0.0], ["Pd", 0.0, 0.5, 0.0, 0.0], ["Cr", 0.5, 0.25, 0.0, -2.98], ["Cr", 0.5, 0.75, 0.0, 2.98], ["Te", 0.0, 0.3323, -1.62, 0.12], ["Te", 0.0, 0.8323, -1.62, -0.12], ["Te", 0.5, 0.0816, -1.575, 0.05], ["Te", 0.5, 0.5816, -1.575, -0.05], ["Te", 0.5, 0.4184, 1.575, 0.05], ["Te", 0.5, 0.9184, 1.575, -0.05], ["Te", 0.0, 0.1677, 1.62, 0.12], ["Te", 0.0, 0.6677, 1.62, -0.12]], "relaxed_in": "r²SCAN+rVV10"}, "bulk_crystal": {"cell": {"a": 5.559, "b": 4.017, "c": 6.85, "beta": 90.1}, "sites": [["Pd", "1a", 0, 0, 0], ["Cr", "1f", 0, 0.5, 0.5], ["Te", "2m", 0.2645, 0, 0.6614], ["Te", "2n", 0.2477, 0.5, 0.1637]], "relaxed_in": "r²SCAN+rVV10", "starting_structure": "a calculated one, made by putting other elements into a structure from the Materials Project or the Crystallography Open Database and relaxing it with the learned potential PET-OMat"}}, "ground_state": {"method": "r²SCAN+rVV10", "program": "dft", "energy_above_hull_meV_per_atom": 14, "magnetic_order": "antiferromagnetic"}, "notes_on_the_results": {"notes": ["The cell given is the layer's magnetic one, with 2 times the area of its chemical cell.", "The layer's energy falls unusually far as it relaxes. That may mean that its electrons have settled in another state than the crystal's, and then its values are false."]}, "run_times": {"this_property": ["r²SCAN+rVV10 single point, 14 runs (12 atoms, spin-polarised): from 29 s (56 k-points, cell with vacuum) to 1.9 min (672 k-points) on 16 vCPUs (AMD EPYC), summing to 18 min.", "r²SCAN+rVV10 relaxation in a fixed cell, 8 runs (12 atoms, 56 k-points, spin-polarised, cell with vacuum): from 35 s (4 steps) to 57 s (5 steps) on 16 vCPUs (AMD EPYC), summing to 5.9 min.", "r²SCAN+rVV10 single point with band energies (12 atoms, 75 k-points, bands at 104 k-points, spin-polarised, cell with vacuum): 75 s on 16 vCPUs (AMD EPYC).", "Together these used 6.6 vCPU-hours."]}}